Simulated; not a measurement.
{"formula": "HfIr2Zn", "space_group": "Fm-3m", "property": "relaxed structure and formation energy", "method": {"name": "r²SCAN", "program": "our DFT code", "known_error": "On alloys and other crystals with few anions or none in our tests, it missed measured formation enthalpies by 0.05 eV per atom and volumes by 1.5% on average. Its competing phases and elements may have used one too. Put on one zero, their energies agreed within 0.13 meV per atom in nine of ten, but about one magnetic run in fifty ended in another state."}, "notes": ["A learned potential took the relaxation's first steps, and DFT finished it. No distortion of lower symmetry was looked for, except any that an order of spins or orbitals brings, so the crystal may be unstable against one.", "The values with spin–orbit coupling rest on a further run, with no atom moved. All the others leave it out. In our tests on six compounds, our DFT code and VASP differed by 0.01 eV per atom on average in the coupling's effect on the formation energy.", "The hull is built from a list of measured and predicted phases of these elements, in the same method. Most of those were relaxed by a learned potential and then loosely by DFT, which in a few left the potential's cell as it was.", "In our tests the cohesive energies of 22 transition metals missed by 0.4 eV per atom on average, and a compound carries its elements' errors in proportion.", "The states at the Fermi level are averaged over about 0.1 eV.", "The formation energy is relative to hcp Hf, fcc Ir and hcp Zn.", "Our list of phases has no other structure of this formula, so none was compared.", "The relaxed crystal is itself among the listed phases, one from the Materials Project."], "structure": {"cell": {"a": 6.269}, "sites": [["Hf", "4a", 0, 0, 0], ["Ir", "8c", 0.25, 0.25, 0.25], ["Zn", "4b", 0.5, 0.5, 0.5]], "relaxed_in": "r²SCAN", "before_relaxation": {"source": "a calculated one from the Materials Project", "space_group": "Fm-3m", "cell": {"a": 6.267}, "sites": [["Hf", "4a", 0, 0, 0], ["Ir", "8c", 0.25, 0.25, 0.25], ["Zn", "4b", 0.5, 0.5, 0.5]]}}, "values": {"formation_energy_eV_per_atom": -0.802, "energy_above_hull_meV_per_atom": 0, "cohesive_energy_eV_per_atom": 6.32, "band_gap_eV": 0.0, "states_at_fermi_level_per_eV_per_atom": 0.08, "unenhanced_sommerfeld_coefficient_mJ_per_K2_per_mol_of_atoms": 0.18, "density_g_per_cm3": 16.94, "volume_Å3_per_atom": 15.4, "magnetic_order": "none", "formation_energy_with_spin_orbit_eV_per_atom": -0.792, "band_gap_with_spin_orbit_eV": 0.0, "states_at_fermi_level_with_spin_orbit_per_eV_per_atom": 0.08, "dimensions_of_bonding": 3, "is_polar": false, "nearest_neighbours_Å": {"Hf–Ir": 2.71, "Ir–Zn": 2.71}, "neighbours": {"Hf": "8 Ir at 2.71 Å and 6 Zn at 3.13 Å", "Ir": "4 Zn at 2.71 Å, 4 Hf at 2.71 Å and 6 Ir at 3.13 Å", "Zn": "8 Ir at 2.71 Å and 6 Hf at 3.13 Å"}, "lowest_mixture_of_other_formulas": [{"formula": "HfIrZn", "space_group": "Cmcm", "share_of_atoms": 0.443, "formation_energy_eV_per_atom": -0.824, "structure_is_from": "OQMD"}, {"formula": "HfIr3", "space_group": "Pm-3m", "share_of_atoms": 0.409, "formation_energy_eV_per_atom": -0.848, "structure_is_from": "the Materials Project"}, {"formula": "Ir4Zn9", "space_group": "I4/mmm", "share_of_atoms": 0.148, "formation_energy_eV_per_atom": -0.305, "structure_is_from": "our own calculations"}], "energy_above_that_mixture_meV_per_atom": -45}, "notes_on_the_results": {"notes": ["No lower state came from starting with parallel spins.", "Its electrons could fill whole bands, but these overlap the next by at least 0.81 eV."]}, "run_times": {"relaxation_and_ground_state": ["The learned potential PET-MAD, first guess at the structure, which DFT may not use (4 atoms): 11 s on 4 vCPUs (AMD EPYC).", "Our DFT code, r²SCAN single point, 4 runs (4 atoms): from 3 s (5×5×5 k-mesh, spin-polarised) to 7 s (8×8×8 k-mesh, spin-polarised, light settings) on 4 vCPUs, summing to 23 s.", "Our DFT code, r²SCAN relaxation, 2 runs (4 atoms): 6 s (9×9×9 k-mesh, 4 steps) and 15 s (15×15×15 k-mesh, 3 steps) on 4 vCPUs (Intel Xeon).", "Our DFT code, r²SCAN single point with band energies (4 atoms, 9×9×9 k-mesh, bands at 132 k-points): 5 s on 4 vCPUs (AMD EPYC 9R45).", "Our DFT code, r²SCAN single point with density of states (4 atoms, 13×13×13 k-mesh): 10 s on 4 vCPUs (Intel Xeon).", "Our DFT code, r²SCAN+SOC single point with density of states (4 atoms, 13×13×13 k-mesh): 10 s on 16 vCPUs (Intel Xeon).", "Together these used 7.3 vCPU-minutes."]}}